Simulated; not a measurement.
{"formula": "Zr3Ru", "space_group": "Cmcm", "property": "electric field gradients and quadrupole couplings", "method": {"name": "r²SCAN", "program": "dft", "known_error": "In our tests on 74 crystals, 83 quadrupole couplings of various elements lay typically 10% from the measured ones, and within 25% four times in five, though small ones can be far off."}, "notes": ["The gradients are for atoms at rest. Vzz is the tensor's principal value of largest size. A coupling is the size of eQVzz/h, for the isotope's tabulated quadrupole moment Q (Stone, IAEA, INDC(NDS)-0833, 2021). A site's number counts its element's sites in the structure's order."], "caution": "Some of these results are doubtful; see the notes after them.", "values": {"sites": {"Zr1": {"Vzz_1e21_V_per_m2": 3.49, "asymmetry": 0.33, "isotope": "91Zr", "quadrupole_coupling_size_MHz": 14.9, "highest_NQR_line_MHz": 4.36}, "Zr2": {"Vzz_1e21_V_per_m2": -2.9, "asymmetry": 0.31, "isotope": "91Zr", "quadrupole_coupling_size_MHz": 12.3, "highest_NQR_line_MHz": 3.64}, "Ru": {"Vzz_1e21_V_per_m2": 10.1, "asymmetry": 0.01, "Vzz_axis": "along a", "isotope": "101Ru", "quadrupole_coupling_size_MHz": 112, "highest_NQR_line_MHz": 33.7}}}, "structure": {"cell": {"a": 3.293, "b": 11.061, "c": 9.218}, "sites": [["Zr", "4c", 0, 0.0746, 0.25], ["Zr", "8f", 0, 0.3657, 0.0537], ["Ru", "4c", 0, 0.7689, 0.25]], "relaxed_in": "r²SCAN", "starting_structure": "a calculated one from the Alexandria database"}, "ground_state": {"method": "r²SCAN", "program": "dft", "energy_above_hull_meV_per_atom": 78, "magnetic_order": "none"}, "notes_on_the_results": {"notes": ["By Löwdin's projections, Ru's d orbitals hold 7.44 electrons, and dxy + dx²−y² − (dxz + dyz)/2 − dz² is +0.01, with z along the axis of Vzz. These counts move charge from anions to cations, so they compare only between sites with like neighbours, and to about 0.03 electron. A positive imbalance makes Vzz more positive, but uneven p orbitals, which aren't counted, often outweigh it.", "At Zr1 and Zr2, a coarser mesh of k-points may change the gradient by up to a quarter, or by 0.04 × 10²¹ V/m² where it is small.", "The remaining notes are on the crystal's structure and ground state.", "Another structure of this formula, one from Alexandria in space group P4/mmm, lies 35 meV per atom below the crystal."]}, "run_times": {"this_property": ["r²SCAN single point with electric field gradients, 2 runs (8 atoms): 16 s (1,176 k-points) and 20 s (2,520 k-points) on 16 vCPUs (Intel Xeon).", "r²SCAN single point (8 atoms, 576 k-points): 41 s on 4 vCPUs (Intel Xeon).", "Together these used 12 vCPU-minutes."]}}